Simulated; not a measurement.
{"formula": "Mg6Pb2Ge", "space_group": "Immm", "property": "electric field gradients and quadrupole couplings", "method": {"name": "r²SCAN", "program": "dft", "known_error": "In our tests on 74 crystals, 83 quadrupole couplings of various elements lay typically 10% from the measured ones, and within 25% four times in five, though small ones can be far off."}, "notes": ["The gradients are for atoms at rest. Vzz is the tensor's principal value of largest size. A coupling is the size of eQVzz/h, for the isotope's tabulated quadrupole moment Q (Stone, IAEA, INDC(NDS)-0833, 2021). A site's number counts its element's sites in the structure's order.", "Spin–orbit coupling is left out, which can move the gradients at and beside Pb. In our tests it moved some heavy elements' by next to nothing, and Bi's in Bi₂Se₃ by over half.", "We haven't compared a gradient at Pb with measurement, so the known error doesn't cover it.", "The remaining notes are on the crystal's structure and ground state.", "Without spin–orbit coupling, the gap in r²SCAN of a compound of Pb, Bi or Po can be far wider than the real one, as it is in PbTe and Bi₂Te₃.", "With spin–orbit coupling a gap in r²SCAN is usually too narrow, so it needn't be nearer the real one than the gap without."], "values": {"sites": {"Mg1": {"Vzz_1e21_V_per_m2": 0.164, "asymmetry": 0.05, "Vzz_axis": "along b (towards a neighbouring Mg)", "isotope": "25Mg", "quadrupole_coupling_size_MHz": 0.791, "highest_NQR_line_MHz": 0.237}, "Mg2": {"Vzz_1e21_V_per_m2": -0.24, "asymmetry": 0.54, "Vzz_axis": "at 16° to its shortest bond (to Ge)", "isotope": "25Mg", "quadrupole_coupling_size_MHz": 1.14, "highest_NQR_line_MHz": 0.326}, "Pb": {"Vzz_1e21_V_per_m2": -4.69, "asymmetry": 0.14}, "Ge": {"Vzz_1e21_V_per_m2": 2.53, "asymmetry": 0.11, "isotope": "73Ge", "quadrupole_coupling_size_MHz": 12.0, "highest_NQR_line_MHz": 2.0}}}, "structure": {"cell": {"a": 4.722, "b": 6.686, "c": 14.139}, "sites": [["Mg", "4g", 0, 0.2634, 0], ["Mg", "8l", 0, 0.2426, 0.3404], ["Pb", "4i", 0, 0, 0.1662], ["Ge", "2c", 0.5, 0.5, 0]], "relaxed_in": "r²SCAN", "starting_structure": "a calculated one, made by putting other elements into a structure from the Materials Project or the Crystallography Open Database and relaxing it with the learned potential PET-OMat"}, "ground_state": {"method": "r²SCAN", "program": "dft", "energy_above_hull_meV_per_atom": 12, "magnetic_order": "none"}, "run_times": {"this_property": ["r²SCAN single point with electric field gradients (9 atoms, 200 k-points): 18 s on 4 vCPUs (Intel Xeon)."]}}